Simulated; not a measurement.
{"film": "amorphous In–Ga–Zn oxide (In:Ga:Zn = 1:1:2)", "defect": "one or two trapped holes", "series": "Trapped holes in amorphous In–Ga–Zn oxide (In:Ga:Zn = 1:1:2), from site to site", "method": "Plane-wave PAW DFT in our DFT code, at the one k-point (¼, ¼, ¼) and at the film's own fixed lattice. r²SCAN found the structures, with the middle of a smooth cutoff at 330 eV in the searches and then at 540 eV. HSE06, DD-PBE0 and HISS are single points at those structures, at 510 eV. DD-PBE0 has 1/ε∞ = 0.28 of exact exchange, by the film's calculated ε∞, and HISS is a double range-separated hybrid. An even number of electrons was relaxed without spin, and then tested for a lower magnetic state in r²SCAN, but not in the hybrids. \"HSE06, relaxed\" is no single point, but has each structure converged again in HSE06. At each charge DFT relaxed starting structures about the site. Where a first round of those gave a form of the wanted sort, with an even number of electrons, a learned potential proposed more. The lowest form of that sort was taken, which needn't be the lowest in the cell. Where hops were searched, it then settled, step by step, into any lower minimum that it reaches with its charge kept, either over less than 0.2 eV or, if that minimum is no hop away, by a way no higher than its lowest hop. The film wasn't annealed about it. No atom comes or goes, and charge 0 is the perfect film. At +2 two O are bonded, as a peroxide. The first starts lay within about 3.5 Å of the chosen O, and were followed wherever they relaxed to. At +1 one hole is trapped, within 4.2 Å of the chosen O, and may lie on other atoms. A single hole counts as trapped if two atoms have at least 0.45 of its spin in r²SCAN, by Hirshfeld's moments. r²SCAN tends to spread a hole, and to distort the film too little about it. It may find none where a hybrid would, and the hybrids' single points may bind one too weakly. That, or a missed form, would make the correlation energy U too low. So a hole was also relaxed in HSE06 directly, with the metals pushed back from one O near the defect, and the spin set there. It began from r²SCAN's lowest minimum, or from the form with no hole, and r²SCAN's starts may include its result. In \"HSE06, relaxed\", levels and comparisons between sites take the lower of the two forms, unless that hole went over 4.2 Å away. Where it's over 0.1 eV the lower, those comparisons leave out the other methods' values that involve this charge, as a film's means always do. They leave out those values in every method where HSE06's hole didn't stay at the defect, and r²SCAN's lies over 0.2 eV above one that spread or went elsewhere. A formation energy has the Fermi level at the same method's conduction edge and has Kumagai and Oba's correction for a charge's images. A level (q/q′) is the Fermi level at which those charges' lowest forms tie. Unless they say otherwise, levels are counted from the same method's conduction edge in the perfect cell, with its atoms at rest, so a positive one is in the band. The valence edge is that cell's highest filled level, and a level under it means that the holes would rather be in the band. Two charges' forms may lie at different places, and what is calculated from both then includes the energy of that move. The edges are from a 2×2×2 mesh through Γ. Electrons that spread over more than a quarter of the atoms are the band's, and give no value. Atoms' charges and spins, lengths and harmonic wavenumbers are r²SCAN's, the last with all but the defect's own atoms held. A free energy adds the ideal gases, those atoms' modes and an O₂'s spin states, less the chosen O's three modes for each O of the film that those atoms include or replace, and no other change in the film's vibrations or edges. To see whether the glass itself had relaxed, each of r²SCAN's forms was undone and relaxed, which can miss a gain. A form one hop away wasn't, and may include one. It's the end of a hop that was recorded, and others may end lower. In, Ga and Zn count as bonded to O, F or N within 2.65, 2.35 and 2.5 Å, and to Cl within 0.35 more. Two anions are bonded within 2.1 Å, or 2.3 with Cl. A metal's count of O leaves out an added O₂. Its bond to O is broken or made if it passes that length by 0.15 Å on both sides. Coordinates are in Å from the middle of the defect's anions, or from the O that has most of a lone hole, as are a form's distances to the chosen site and to other forms. The film's change leaves out any atom that is added or taken out, with its bonds.", "film's_making": "The film is modelled by 8 cubic, periodic and stoichiometric cells of 162 atoms, with no surface and no hydrogen of their own. A learned potential cooled each from a melt, at 30 K/ps from 1,900 to 700 K, at no pressure. Most compositions were cooled more slowly, but those like this one then tend to crystallise. r²SCAN relaxed the cells to zero pressure, though a cube keeps a shear stress of about 1 GPa, and aged them: it put a vacancy (neutral, and +2) or a proton at each O, or a hydride beside each metal atom, relaxed, undid that and relaxed again, and kept any form that was over 0.04 eV lower with no O–O or metal–metal bond. A wider search can still find lower ones. A sputtered or ALD film isn't made so, and its structure may differ.", "known_errors": "At 30 sites of ten such defects in three compositions, r²SCAN's search was repeated with up to twice the starts and other random shakes. Of their 55 forms, 51 kept their energy within 0.05 eV. The other four differed by 0.3 to 0.5 eV (20 to 35% of r²SCAN's mean gap), two each way, so a search can miss a lower form. In cells four times as large, relaxed again in r²SCAN at the lower cutoff and with no new search, 55 formation energies moved by 0.13 eV, and 39 levels by 0.12 (root mean squares; both about 9% of that gap). Those of charged added O, of two holes and of two trapped electrons moved by up to 0.5. One lone hole spread further there. At the same structures, 16 r²SCAN levels differed in VASP by 0.04 eV, and 47 formation energies by 0.08 (root mean squares; 3 and 6% of that gap). From each method's conduction edge, 27 two-electron levels of added O, and of N, F or Cl in an O's place, lay on average 0.60 eV higher in r²SCAN than in the RPA with G₀W₀'s edge, and 0.42 higher in HSE06 (20 and 14% of G₀W₀'s gap). DD-PBE0's and HISS's differed from the RPA's by 2 and 4% of it (root mean squares).", "lab_check": "No energy or level of this defect in an amorphous film was compared with a measurement, so those and their trends with composition are unchecked. We found no sound measured energy of a peroxide of In, Ga or Zn. In crystals, the enthalpies of making Li₂O₂, SrO₂ and BaO₂ from their metals' oxides and O₂ were compared with measured ones, at 298 K and with r²SCAN's harmonic modes. HSE06's were too high by 0.29 eV for each added O (a root mean square; 49% of their size), which misses our bar of 0.2 eV, DD-PBE0's by 49%, HISS's by 41% and r²SCAN's by 27%. HSE06's changes between metals were off by 17% of the measured changes, within our bar of 50%. In crystalline β-Ga₂O₃ a spin resonance is put down to a hole that traps itself on one O, though that is disputed. r²SCAN's search found none there, which is a miss. HSE06's direct relaxation was added after that, and so doesn't count, but traps one, with its level 0.14 eV (3% of the gap) over the valence edge. HSE06's gap of amorphous InGaZnO₄ is 21% under measured ones, and DD-PBE0's and HISS's are 8 to 9% over.", "cell": {"atoms": "In18 Ga18 Zn36 O90", "side_Å": 12.79, "film's_density_g/cm³": 5.67}, "site": "cell 2, site 155, an O that was chosen for having the largest share of its cell's highest filled level in r²SCAN", "that_O_in_the_perfect_film": {"its_metals_(and_how_many_O_each_has)": "Zn at 1.88 Å (4 O), Zn at 1.90 Å (4 O), Zn at 1.91 Å (4 O)", "Bader_charge_e": -1.28, "electron's_potential_energy_over_the_mean_at_O_eV": 0.75, "atoms_within_3.5_Å_of_it_xyz": "O 0.00 0.00 0.00; Zn -0.03 1.87 -0.14; Zn 1.67 -0.88 0.22; Zn -1.66 -0.84 -0.42; O 2.17 -0.90 -1.70; Zn 0.54 -1.23 -2.69; O 0.14 -1.71 2.65; O -2.36 -1.71 1.26; O -1.31 -1.75 -2.33; O 0.97 2.62 -1.67; O -3.20 0.27 -0.68; O 0.11 3.00 1.50; O 1.58 -2.94 0.33; O -1.70 2.94 -0.76"}, "cell's_gap_eV": {"r²SCAN": 1.35, "HSE06": 2.46, "DD-PBE0": 3.45, "HISS": 3.37, "HSE06, relaxed": 2.51}, "calculated_static_permittivity_in_the_correction": 11.5, "charges": [{"charge": "+2", "starting_structures": "50, of which 4 shared their charge with a band, or had no bond to hold it", "it_is": "a peroxide ion", "bonds": ["O–O at 1.499 Å"], "its_anions": [{"atom": "O", "its_metals_(and_how_many_O_each_has)": "Ga at 1.95 Å (4 O), Zn at 2.15 Å (4 O)", "Bader_charge_e": -0.72}, {"atom": "O", "its_metals_(and_how_many_O_each_has)": "Ga at 1.98 Å (5 O), Zn at 2.16 Å (4 O)", "Bader_charge_e": -0.75}], "from_the_chosen_site_Å": 3.62, "film's_change": {"furthest_move": "O by 1.41 Å", "move_over_0.5_Å": "3 O and 1 Ga", "bonds_broken": "3 Ga–O", "bonds_made": "2 Ga–O"}, "atoms_within_3.5_Å_xyz": "O 0.41 0.57 0.26; O -0.41 -0.57 -0.26; Ga -1.96 -0.17 0.92; Ga 2.01 -0.05 1.19; Zn 0.25 -0.57 -2.31; Zn 0.34 2.33 -0.98; Zn -0.14 -2.59 1.32; O -1.40 -1.47 2.25; O -1.72 1.13 2.31; O 0.60 1.35 -2.73; O 1.87 -1.81 1.71; O -3.04 0.95 -0.13; O 1.70 1.24 2.46; Zn -2.16 -2.19 -1.23; O 3.37 0.21 0.02; Ga -0.03 1.82 2.84", "its_own_atoms'_wavenumbers_cm⁻¹": [842, 453, 414, 278, 238, 202], "formation_energy_eV": {"r²SCAN": 3.22, "HSE06": 3.66, "DD-PBE0": 4.53, "HISS": 4.62, "HSE06, relaxed": 3.7}, "of_which_the_images'_correction_in_r²SCAN_eV": 0.61}, {"charge": "+1", "starting_structures": "11, of which 6 spread the hole over many atoms", "atoms_with_at_least_0.1_of_the_hole's_spin": [{"atom": "O", "its_metals_(and_how_many_O_each_has)": "Zn at 1.91 Å (4 O), Zn at 1.92 Å (4 O), Zn at 1.98 Å (4 O)", "Bader_charge_e": -1.03, "spin": 0.42}, {"atom": "O", "its_metals_(and_how_many_O_each_has)": "Zn at 1.93 Å (4 O), Zn at 2.04 Å (4 O), In at 2.14 Å (6 O), In at 2.53 Å (5 O)", "Bader_charge_e": -1.06, "spin": 0.4, "from_the_first_Å": 2.41}], "from_the_chosen_site_Å": 3.4, "film's_change": {"furthest_move": "O by 0.35 Å"}, "atoms_within_3.5_Å_xyz": "O 0.00 0.00 0.00; Zn 1.40 -0.32 -1.25; Zn 0.43 1.45 1.18; Zn -1.60 -0.68 -0.94; O 0.59 1.46 -1.83; O -0.24 0.38 2.77; O -1.03 -0.67 -2.82; Zn -1.73 -0.69 2.57; O -1.61 -2.68 -0.73; O 1.98 2.57 0.55; O -3.24 0.23 -1.11; O 1.25 -3.20 -0.28", "formation_energy_eV": {"r²SCAN": 1.46, "HSE06": 1.9, "DD-PBE0": 2.35, "HISS": 2.43, "HSE06, relaxed": 1.88}, "of_which_the_images'_correction_in_r²SCAN_eV": 0.14, "the_hole_as_it_relaxed_in_HSE06_directly,_with_that_method's_lengths_and_spins": {"atoms_with_at_least_0.1_of_the_hole's_spin": [{"atom": "O", "its_metals_(and_how_many_O_each_has)": "Zn at 1.92 Å (4 O), Zn at 1.95 Å (4 O), Zn at 1.99 Å (4 O)", "spin": 0.52}, {"atom": "O", "its_metals_(and_how_many_O_each_has)": "Zn at 1.94 Å (4 O), Zn at 2.02 Å (4 O), In at 2.12 Å (6 O)", "spin": 0.41, "from_the_first_Å": 2.27}], "from_the_chosen_site_Å": 3.4, "from_the_other_charges'_forms_Å": {"+2": 5.9}, "film's_change": {"furthest_move": "O by 0.37 Å", "bonds_broken": "1 In–O"}, "formation_energy_eV": {"HSE06, relaxed": 1.88}}}], "between_the_charges'_forms_in_r²SCAN_Å": {"+2 and +1": 5.9}, "levels_from_the_conduction_edge_eV": {"(+2/0)": {"r²SCAN": -1.61, "HSE06": -1.83, "DD-PBE0": -2.27, "HISS": -2.31, "HSE06, relaxed": -1.85}, "(+2/+1)": {"r²SCAN": -1.76, "HSE06": -1.76, "DD-PBE0": -2.18, "HISS": -2.19, "HSE06, relaxed": -1.82}, "(+1/0)": {"r²SCAN": -1.46, "HSE06": -1.9, "DD-PBE0": -2.35, "HISS": -2.43, "HSE06, relaxed": -1.88}}, "those_levels_over_the_valence_edge_eV": {"(+2/0)": {"r²SCAN": -0.26, "HSE06": 0.64, "DD-PBE0": 1.19, "HISS": 1.06, "HSE06, relaxed": 0.66}, "(+2/+1)": {"r²SCAN": -0.41, "HSE06": 0.71, "DD-PBE0": 1.27, "HISS": 1.18, "HSE06, relaxed": 0.68}, "(+1/0)": {"r²SCAN": -0.11, "HSE06": 0.57, "DD-PBE0": 1.1, "HISS": 0.94, "HSE06, relaxed": 0.63}}, "correlation_energy_U,_the_second_electron's_level_less_the_first's_eV": {"r²SCAN": 0.3, "HSE06": -0.14, "DD-PBE0": -0.16, "HISS": -0.24, "HSE06, relaxed": -0.05}, "notes": ["At charge +2, the film doesn't go back once the defect is undone, but in r²SCAN stays 0.17 eV over where it began.", "In r²SCAN the level (+2/0) is under the valence edge, so that charge's holes would rather be in the band.", "In r²SCAN the level (+2/+1) is under the valence edge, so that charge's holes would rather be in the band.", "In r²SCAN the level (+1/0) is under the valence edge, so that charge's holes would rather be in the band."], "note_on_the_runs": "A run of rough relaxations has up to four, with the time of all and the steps of the longest.", "run_times": ["rough r²SCAN relaxations of a search, in our DFT code, 32 runs (162 atoms): 59 to 2,610 s each on 4 vCPUs (AMD EPYC, Intel Xeon).", "relaxations with a learned potential, and not DFT (162 atoms): 6 s on one shared H100.", "r²SCAN relaxation and single point, in our DFT code, 4 runs (162 atoms): 180 to 830 s each on 8 vCPUs (AMD EPYC, Intel Xeon).", "single points in HSE06, DD-PBE0, HISS, with the search for lower states, in our DFT code, 2 runs (162 atoms): 50 to 121 s each on one H100.", "HSE06 relaxation and single point, in our DFT code, 3 runs (162 atoms): 24 to 50 s each on one H100.", "r²SCAN force constants by finite differences, in our DFT code, 2 runs (162 atoms): 206 to 290 s each on 8 vCPUs (AMD EPYC).", "rough r²SCAN relaxations of a search, in our DFT code (162 atoms): 45 s on 8 vCPUs (AMD EPYC).", "single points in HSE06, DD-PBE0, HISS, with the search for lower states, in our DFT code (162 atoms): 46 s on one H200.", "HSE06 relaxation and single point, in our DFT code (162 atoms): 19 s on one H200.", "single points in r²SCAN, HSE06, DD-PBE0, HISS, with the search for lower states, in our DFT code (162 atoms): 120 s on one H200.", "single points in HSE06, with the search for lower states, in our DFT code (162 atoms): 39 s on one H200."]}